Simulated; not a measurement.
{"formula": "K3Sr2AmO6", "space_group": "C2/m", "property": "effective masses", "method": {"name": "r²SCAN without spin–orbit coupling or phonons, as the bare bands' conductivity masses, averaged over each edge's carriers at 300 K", "program": "The DFT code and BoltzTraP2 26.3.1"}, "notes": ["A carrier's mass is the harmonic mean over directions.", "The distance to the next band is the least at one k-point, among the states within 0.1 eV of the edge.", "A density-of-states mass is that of one band with both spins which would hold as many carriers.", "The moments are held in their order, which a real crystal may have lost at 300 K. Another order, even of nearly the same energy, can halve or double a heavy mass.", "In reality an actinide's 5f bands are much changed by spin–orbit coupling and by correlation, which are left out, so the figures for any edge that is made of them are only a rough guide.", "Coordinates of k are in the reciprocal axes of the conventional cell.", "The remaining notes are on the crystal's structure and ground state.", "Nearly all the compounds of Am from which the hull is built are copies of like elements' compounds, so a missing competing phase is likelier than usual.", "A partly filled 5f shell has several states in r²SCAN, and a calculation can end in one that is up to 0.1 eV per atom above the lowest, with another gap and another ranking of the magnetic orders. In our tests against measurement, r²SCAN bound trivalent americium too weakly, by about 0.8 eV for each Am atom, and tetravalent by 0.4. So it can make americium divalent where it really isn't.", "r²SCAN puts the filled 5f levels of americium too high and the empty ones too low, so the real gap may be much wider than r²SCAN's, as it was by 1.5 to 2 eV in our tests of three dioxides.", "With spin–orbit coupling a gap in r²SCAN is usually too narrow, so it needn't be nearer the real one than the gap without.", "r²SCAN can choose the wrong magnetic order, or give one to a crystal that really has none."], "caution": "Some of these results are doubtful; see the notes after them.", "values": {"electron_mass_mₑ": 6.8, "electron_masses_by_direction_mₑ": {"at 7° from [10−1]": 5.3, "at 5° from [101]": 7.3, "along b": 8.8}, "electron_density_of_states_mass_mₑ": 7.8, "effective_density_of_conduction_states_at_300_K_per_cm3": 5.5e+20, "conduction_bottom_at": "zone-boundary point k = (0, 1, 0)", "distance_to_the_next_conduction_band_of_its_spin_eV": 0.0, "distance_to_the_conduction_bottom_of_the_other_spin_eV": 1.7, "hole_mass_mₑ": 8.0, "hole_masses_by_direction_mₑ": {"at 9° from a": 6.3, "along b": 7.4, "at 9° from the normal to the ab plane": 13}, "hole_density_of_states_mass_mₑ": 12, "effective_density_of_valence_states_at_300_K_per_cm3": 1.1e+21, "valence_top_at": "zone-boundary point k = (0.5, 0.5, −0.5)", "distance_to_the_next_valence_band_of_its_spin_eV": 0.0, "distance_to_the_valence_top_of_the_other_spin_eV": 1.03}, "structure": {"cell": {"a": 6.253, "b": 10.818, "c": 6.52, "beta": 108.81}, "sites": [["K", "2a", 0, 0, 0], ["K", "4g", 0, 0.3335, 0], ["Sr", "4h", 0, 0.1667, 0.5], ["Am", "2d", 0, 0.5, 0.5], ["O", "4i", 0.2751, 0, 0.6924], ["O", "8j", 0.2103, 0.3547, 0.6944]], "relaxed_in": "r²SCAN", "starting_structure": "a guess, made by putting other elements into another crystal's structure, with its cell estimated from like compounds, by learned potentials and a fit to DFT's volumes"}, "ground_state": {"method": "r²SCAN", "program": "dft", "energy_above_hull_meV_per_atom": 0, "magnetic_order": "ferromagnetic", "kind_of_order_is_decided_in_this_method": false}, "notes_on_the_results": {"notes": ["The valence band comes within 0.02 eV of its top at the zone-boundary point k = (0, 1, 0) too.", "The gap of these bands, 1.36 eV, is well under HSE06's, 2.85, so their edges may be other states than the real ones, or have other shapes.", "The remaining notes are on the crystal's structure and ground state.", "The ground state's moments on americium are the spins alone, without the orbital moments that spin–orbit coupling brings. The real moments on americium, and their order, may be quite different, or they may vanish.", "The magnetic order is undecided, since the lowest states are too close to rank with confidence.", "The gap depends on the order: in r²SCAN and on the same k-points, another state, with opposed spins and no net moment, has a gap that is 0.08 eV wider."], "on_the_method": {"known_error": "We have no test on magnets or on bands as narrow as its electrons' and holes', whose masses depend strongly on the functional, and whose real carriers often hop as small polarons."}}, "run_times": {"this_property": ["r²SCAN single point with band energies, 6 runs (12 atoms, 192 k-points, spin-polarised): from 33 s (bands at 2 k-points) to 76 s (bands at 320 k-points) on 16 vCPUs (Intel Xeon), summing to 6.1 min.", "BoltzTraP2, band interpolation and Boltzmann transport (12 atoms, 7 bands, 540 irreducible k-points): 8 s on 4 vCPUs (AMD EPYC).", "Together these used 98 vCPU-minutes."]}}